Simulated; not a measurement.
{"formula": "Ca2Sn3Bi3", "space_group": "P-62m", "property": "Mössbauer parameters", "of": {"nucleus": "119Sn"}, "method": {"name": "r²SCAN+rVV10", "program": "dft", "known_error": "In our tests its isomer shifts missed 27 measured ones by 0.12 mm/s on average, and its splittings were typically a quarter off, and too large for tin(II)."}, "notes": ["The parameters are for atoms at rest. Velocities are for the γ ray of 23.87 keV. The splitting has the sign of eQVzz, for the excited level's tabulated quadrupole moment Q of −132 mb (Stone, IAEA, INDC(NDS)-0833, 2021).", "The isomer shift is against CaSnO₃ or SnO₂, from the density at the nucleus by a straight line that is fitted to the measured shifts of 27 sites. How well it ranks similar crystals hasn't been tested.", "Spin–orbit coupling is left out, which can move the gradients at and beside Sn and Bi. In our tests it moved some heavy elements' by next to nothing, and Bi's in Bi₂Se₃ by over half."], "structure": {"cell": {"a": 8.093, "c": 4.22}, "sites": [["Ca", "2c", "1/3", "2/3", 0], ["Sn", "3f", 0.2165, 0, 0], ["Bi", "3g", 0.6506, 0, 0.5]], "relaxed_in": "r²SCAN+rVV10", "starting_structure": "a calculated one from the Alexandria database"}, "values": {"sites": {"Sn": {"isomer_shift_mm_per_s": 2.72, "quadrupole_splitting_mm_per_s": 0.75, "Vzz_1e21_V_per_m2": -8.79, "asymmetry": 0.44, "Vzz_axis": "at right angles to c"}}}, "ground_state": {"method": "r²SCAN+rVV10", "program": "dft", "energy_above_hull_meV_per_atom": 103, "magnetic_order": "none"}, "notes_on_the_results": {"notes": ["By Löwdin's projections, Sn's valence shell holds 1.63 s and 2.35 p electrons, of which the p orbital along the axis of Vzz holds 0.86 electrons, and the two across it 0.75 each on average. These counts move charge from anions to cations, so they compare only between sites with like neighbours, and to about 0.03 electron. In our tests an imbalance of under 0.2 electron followed the gradient poorly. In a few test crystals an s electron was worth about +3.6 mm/s of shift, and a p electron −0.4.", "The remaining notes are on the crystal's structure and ground state.", "Spin–orbit coupling takes the ground state's density of states at the Fermi level from 0.34 to 0.42 per eV per atom."]}, "run_times": {"this_property": ["r²SCAN+rVV10 single point with electric field gradients, 2 runs (8 atoms): 11 s (960 k-points) and 19 s (1,900 k-points) on 16 vCPUs (AMD EPYC).", "r²SCAN+rVV10 single point (8 atoms, 432 k-points): 53 s on 4 vCPUs (Intel Xeon).", "Together these used 12 vCPU-minutes."]}}